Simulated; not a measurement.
{"fragment": "Br", "formula": "Br", "face": "Mo₃Si(110)", "about": "Part of a network of reactions for the thermal atomic layer deposition of Mo3Si on itself. The slab was cut from the crystal at rev-vdW-DF2's lattice (a = 4.891 Å), and is 6.7 Å thick, with its lowest 44% of atoms held and Si outermost. In rev-vdW-DF2 it had the lowest surface energy of 15 endings of 5 low-index faces that aren't polar, each in its smallest cell, at chemical potentials midway between those of the film's equilibria with its two neighbouring solids. In rev-vdW-DF2's tests of this slab with Cl, CO and an adatom, a finer k-mesh than the energies' moved an energy of adsorption by up to 0.008 eV (0.5%), a wider cell (where the site was the same) by 0.005 eV (0.3%), and more held layers by 0.05 eV (3.1%), where the percentages are of those energies' mean size.", "method": "Plane-wave PAW DFT. rev-vdW-DF2 made the structures and vibrations, from starts that learned potentials proposed, and r²SCAN+rVV10, optB88-vdW and RPBE are single points on those structures. optB88-vdW is close kin to rev-vdW-DF2, so their agreement shows little, and RPBE has no dispersion, so it binds large fragments too weakly. A star marks what is adsorbed. Each fragment is alone in its cell on a clean face, where a film that grows is crowded and rough. Energies are electronic, with no zero-point energy unless they say so. The slab is Mo48Si24, with its lowest 32 atoms held, in a cell of 1.35 nm² by 22.5 Å, with a dipole correction. Its k-mesh is 2×2 shifted for structures and 3×3 shifted for energies, which are extrapolated from a Gaussian smearing of 0.2 eV. Each energy had a search for lower electronic states. rev-vdW-DF2's also tested for a magnet, and the other methods have spin only where it found one. Free molecules and solids were relaxed in rev-vdW-DF2 too, in cells and meshes of their own, and each method has one cutoff for them and the slab. Atoms count as bonded within 1.22 times the sum of their covalent radii plus 0.1 Å, and hollows of different stacking aren't told apart. Wavenumbers are with the slab held still, so by the reduced mass the stretch of a bond to one of its atoms is too low, by up to about half where that atom is much the lighter.", "search": "The learned potential PET-MAD relaxed 32 starts, which were made by docking it at random sites. Another learned potential relaxed 48 more starts. DFT relaxed 3 of the proposed structures.", "known_errors": ["Against 9 binding energies of H, O and small molecules on Ru, Rh and Ir, derived from measurements, the mean absolute error was 0.33 eV (29% of the mean size) in rev-vdW-DF2, 0.49 (43%) in r²SCAN+rVV10, 0.33 (29%) in optB88-vdW and 0.29 (25%) in RPBE. In rev-vdW-DF2, all of them were too strong. RPBE's error is mostly that of NH₃ and two alkanes, which it binds too weakly or not at all. In rev-vdW-DF2, 7 differences between them of over 0.2 eV (0.61 on average) were 25% off, and 100% had the right sign. So rev-vdW-DF2 missed our pass mark (0.2 eV and 25%, with differences under 50% off and 85% right in sign). Trends between faces are barely tested. No measured case had a halogen, a precursor or a large ligand, or was on Mo or a compound.", "A random 75 early fragments were searched again, about three times as hard and from another seed. In rev-vdW-DF2 that found a state over 0.1 eV lower (3% of a mean formation energy) in 6 of them, by at most 0.8 eV. The larger ones among them had had about 50 to 65 starts on PET-MAD, where later ones have 112."], "adsorption_energy_eV": {"reaction": "Br(g) → Br*", "unpaired_electrons_in_the_gas": 1, "rev-vdW-DF2": -2.94, "r²SCAN+rVV10": -2.97, "optB88-vdW": -2.93, "RPBE": -2.44, "range": "0.53 eV, 19% of their mean size (0.04 eV without RPBE)", "signs": "agree"}, "formation_energy_eV": {"reaction": "HBr(g) → Br* + 0.5 H2(g)", "rev-vdW-DF2": -1.26, "r²SCAN+rVV10": -1.28, "optB88-vdW": -1.3, "RPBE": -0.85, "range": "0.45 eV, 38% of their mean size (0.04 eV without RPBE)", "signs": "agree"}, "desorption": {"about": "Whole, by detailed balance with an ideal gas, assuming that every collision sticks with no barrier, on 15 sites a nm². It may react sooner. The adsorbate's atoms vibrate harmonically on a rigid slab, with imaginary modes and those under 50 cm⁻¹ raised to that, which understates the entropy of what is loosely bound.", "°C": [200, 300, 400], "rev-vdW-DF2_zero_point_change_on_adsorbing_eV": 0.02, "free_energy_of_adsorption_at_10_Pa_eV": {"rev-vdW-DF2": [-1.97, -1.76, -1.56], "r²SCAN+rVV10": [-1.99, -1.79, -1.59], "optB88-vdW": [-1.95, -1.75, -1.55], "RPBE": [-1.47, -1.27, -1.07]}, "log10_rate_constant_per_s": {"rev-vdW-DF2": [-17.0, -11.6, -7.8], "r²SCAN+rVV10": [-17.3, -11.8, -8.0], "optB88-vdW": [-16.8, -11.5, -7.7], "RPBE": [-11.7, -7.2, -4.1], "range": [5.6, 4.6, 3.9], "range_without_RPBE": [0.5, 0.3, 0.3]}}, "in_rev-vdW-DF2": {"bonded": "Br to 1 Mo and 1 Si", "bonds_to_the_slab_Å": {"Br1–Si(s)": [2.46], "Br1–Mo(s)": [2.79]}, "bader_charge_e": -0.53, "work_function_eV": {"clean": 4.7, "with_it": 4.84}, "d_band_centre_of_the_bonded_atoms_when_clean_eV": -0.28, "largest_move_of_a_slab_atom_Å": 0.08, "wavenumbers_cm-1": "54 63 143", "poses_and_their_eV_above_it_on_the_structures_mesh": [["Br to 1 Mo and 1 Si", 0.0], ["Br to 1 Mo", 0.09], ["Br to 2 Mo and 1 Si", 0.26]], "structure_Å": "Br1 0.00 0.00 1.98; Mo(s) -1.19 0.03 -0.55; Si(s) 1.22 -0.88 0.04"}, "run_times": ["a search for a fragment's poses with the learned potential PET-MAD (73 atoms): 46 s on 16 vCPUs (AMD EPYC).", "relaxations with a learned potential, and not DFT (73 atoms): 4 s on one shared H100.", "rev-vdW-DF2 relaxation of a slab, 4 runs (72 to 73 atoms): 31 to 84 s each on 16 vCPUs (AMD EPYC).", "rev-vdW-DF2 single point on a slab, with a search for lower electronic states, 4 runs (72 to 73 atoms): 19 to 361 s each on 16 vCPUs (AMD EPYC).", "r²SCAN+rVV10 single point on a slab, with a search for lower electronic states, 2 runs (72 to 73 atoms): 95 to 172 s each on 16 vCPUs (AMD EPYC).", "optB88-vdW single point on a slab, with a search for lower electronic states, 2 runs (72 to 73 atoms): 30 to 63 s each on 16 vCPUs (AMD EPYC).", "RPBE single point on a slab, with a search for lower electronic states, 2 runs (72 to 73 atoms): 39 to 56 s each on 16 vCPUs (AMD EPYC).", "rev-vdW-DF2 force constants of an adsorbate by finite differences in the DFT code (73 atoms): 115 s on 16 vCPUs (AMD EPYC)."]}